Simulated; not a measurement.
{"what": "The passage of one Ir atom through monolayer 1T-PtSe₂ with no defect.", "series": ["Metals through monolayer 1T-PtSe₂ with no defect (the metal changes)", "Ir through openings in monolayer 1T-PtSe₂ (the opening changes)", "Ir through sheets with no defect (the sheet changes)"], "method": "Plane-wave PAW DFT in our DFT code, with a smooth cutoff about 570 eV, Gaussian smearing of 0.01 eV, a dipole correction and a search for lower electronic states at each minimum and top. Structures, and every value that names no other method, are from r²SCAN+rVV10 on Γ alone, at its own lattice constant. The values of HSE06+rVV10, rev-vdW-DF2, RPBE are single points at those structures, and not their own minima or saddles. HSE06's rVV10 has our DFT code's own fitted damping. RPBE has no dispersion. Each value under energies includes the change that r²SCAN+rVV10 gave on a Γ-centred 3×3 k-mesh. The periodic cell is neutral, with one guest, and the sheet free-standing, with no substrate, metal film or field. Energies are static, with no zero-point or thermal terms, and with collinear spin and no spin–orbit coupling.", "search": "The learned potential PET-MAD-S 1.6 proposed the structures: it dropped the atom on up to ten spots of each face (or of one, where they're alike) and put it at 16 random places in the sheet, all within 2.4 Å of the cell's middle, and relaxed 4 ways through, of which 3 had their minima relaxed in DFT. The minima and tops given here were then relaxed in r²SCAN+rVV10, with every atom free and the cell fixed, the tops by a climbing elastic band. The atom was also dropped on any of the usual sites that those lacked in r²SCAN+rVV10 itself. The path is the lowest over all those hops, which may be joined through copies by symmetry. Hops that looked far lower than the highest weren't climbed. No search was made for a path on which one of the sheet's atoms goes on in the guest's place, so a lower route may exist. The landings and the path were chosen on the coarser k-mesh. In choosing the deepest minimum, two more within 0.15 eV of the lowest were also compared on the finer one.", "lab_check": "The barriers are unchecked, as we found no measured one for a metal's passage through a known opening. Against related measurements, mostly on supported sheets or bulk crystals, r²SCAN+rVV10 missed two of our marks. Taking a top under the free atom's energy plus 0.3 eV as passable, it gave 4 of 5 reported outcomes (3 of them inferred with DFT's help), but not the only one that was blocked, Au at bilayer silica. For K on graphene it gave a binding 46% (0.46 eV) stronger, and a height just over 7% lower, than those on graphite, against marks of 25% and 7%. It met our marks on 6 bond lengths in graphene's holes (1.2% off on average; 4 are EXAFS fits of N-doped carbon powders) and on adatoms' sites and magnetism (5 of 6 right, but not Co's site).", "known_errors": "The search can miss a lower path or minimum. A second one, with other random starts and twice the effort, moved 5 of 58 random cases' barriers by over 0.1 eV: one down by 0.4 eV (53%), and four up by 8 to 14%. Another learned potential led DFT to a barrier over 0.1 eV lower in 2 of 27 (by 4 to 5%), and to such a deeper minimum in 1 of 28 (by 7% of its binding). Cells about twice as large moved 10 barriers by 0.05 eV on average (1.5% of their mean, but 45% of the smallest), and their binding energies by up to 7%, though the cases that depend most on the k-mesh weren't among them. In 4 cases VASP, on the same structures, differed by up to 0.02 eV in the barrier (at most 8%) and up to 0.13 eV in the binding energy (29% of that one).", "definitions": "A minimum counts if the guest has pulled none of the sheet's atoms from its place, or else only where no other was found. A landing is the lowest such one that an atom dropped from that side relaxed into, which can lie within the sheet, or at which the proposed paths stopped at over 1.8 Å from the middle on that side, if the way from there has the same top. A barrier is the path's top over that landing, so it leaves out the energy to get away again afterwards. The binding energy is the free atom's and the empty sheet's, less that of the deepest minimum that counts, which needn't lie on the path. A height is over the sheet's middle plane, as that lies about the atom. The solid metal is fcc Ir.", "doubts": ["Some of these results are doubtful; see the notes after them."], "empty_sheet": {"cell": "Pt16Se32", "unstrained_lattice_constant_A": 3.684, "faces_are_alike": true, "widest_straight_channel_radius_to_the_nuclei_A": 1.22, "cell_moment_muB": {"r²SCAN+rVV10": 0.0, "HSE06+rVV10": 0.0, "rev-vdW-DF2": 0.0, "RPBE": 0.0}, "highest_filled_and_lowest_empty_level_from_the_upper_vacuum_eV": {"r²SCAN+rVV10": [-5.87, -4.3], "HSE06+rVV10": [-6.06, -4.14]}}, "free_atom_moment_muB": {"r²SCAN+rVV10": 3.0, "HSE06+rVV10": 3.0, "rev-vdW-DF2": 3.0, "RPBE": 3.0}, "outcome": "A trap lies on the path, out of which the atom has to climb about 1.5 eV in r²SCAN+rVV10, more than the barrier from above. In its deepest minimum the guest has taken the site of one Pt, which it has pushed 2.1 Å away. That minimum still counts, as that atom keeps at least half of its bonds.", "energies": {"barrier_from_above_eV": {"r²SCAN+rVV10": 1.05, "HSE06+rVV10": 0.91, "rev-vdW-DF2": 0.79, "RPBE": 0.92}, "binding_energy_eV": {"r²SCAN+rVV10": 4.43, "HSE06+rVV10": 4.14, "rev-vdW-DF2": 4.73, "RPBE": 3.74}, "top_over_the_free_atom_eV": {"r²SCAN+rVV10": -2.78, "HSE06+rVV10": -2.48, "rev-vdW-DF2": -3.34, "RPBE": -2.23}, "top_over_the_deepest_minimum_eV": {"r²SCAN+rVV10": 1.65, "HSE06+rVV10": 1.66, "rev-vdW-DF2": 1.39, "RPBE": 1.51}, "deepest_minimum_over_the_solid_metal_eV": {"r²SCAN+rVV10": 3.15}, "top_over_the_solid_metal_eV": {"r²SCAN+rVV10": 4.81}}, "landing_from_above": {"nearest_neighbours_A": {"Se": [2.36, 2.36, 2.36], "Pt": [2.62]}, "guest_hirshfeld_moment_muB": 0.5, "guest_bader_charge_e": 0.18, "sheet_bonds_opened": ["Pt–Se from 2.51 to 3.89 Å", "Pt–Se from 2.51 to 3.88 Å", "Pt–Se from 2.51 to 3.30 Å"], "largest_move_of_a_sheet_atom_A": 1.38, "cell_moment_muB": {"r²SCAN+rVV10": 1.0, "HSE06+rVV10": 1.0, "rev-vdW-DF2": 1.0, "RPBE": 1.0}, "highest_filled_and_lowest_empty_level_from_the_upper_vacuum_eV": {"r²SCAN+rVV10": [-5.34, -5.14], "HSE06+rVV10": [-5.57, -4.97]}}, "deepest_minimum": {"height_A": 0.37, "nearest_neighbours_A": {"Se": [2.36, 2.38, 2.43, 2.53], "Pt": [2.48]}, "guest_hirshfeld_moment_muB": 0.26, "guest_bader_charge_e": 0.3, "sheet_bonds_opened": ["Pt–Se from 2.51 to 3.57 Å", "Pt–Se from 2.51 to 4.44 Å", "Pt–Se from 2.51 to 4.11 Å"], "largest_move_of_a_sheet_atom_A": 2.11, "cell_moment_muB": {"r²SCAN+rVV10": 1.0, "HSE06+rVV10": 1.0, "rev-vdW-DF2": 1.0, "RPBE": 1.0}, "highest_filled_and_lowest_empty_level_from_the_upper_vacuum_eV": {"r²SCAN+rVV10": [-5.6, -5.27], "HSE06+rVV10": [-5.84, -5.11]}}, "top_of_the_path": {"height_A": -0.5, "nearest_neighbours_A": {"Se": [2.31, 2.46, 2.51, 2.54, 2.54], "Pt": [2.6, 2.88, 2.96]}, "guest_hirshfeld_moment_muB": 0.34, "guest_bader_charge_e": 0.21, "sheet_bonds_opened": ["Pt–Se from 2.51 to 4.85 Å", "Pt–Se from 2.51 to 3.64 Å", "Pt–Se from 2.51 to 3.52 Å"], "sheet_bonds_made": ["Pt–Pt from 3.68 to 2.60 Å", "Pt–Pt from 3.68 to 2.84 Å"], "largest_move_of_a_sheet_atom_A": 1.43, "cell_moment_muB": {"r²SCAN+rVV10": 1.0, "HSE06+rVV10": 1.0, "rev-vdW-DF2": 1.0, "RPBE": 1.0}, "highest_filled_and_lowest_empty_level_from_the_upper_vacuum_eV": {"r²SCAN+rVV10": [-5.28, -4.85], "HSE06+rVV10": [-5.52, -4.68]}, "energy_of_bending_the_sheet_alone_eV": 5.73}, "lower_minimum_with_an_atom_of_the_sheet_out_of_its_place": {"under_the_deepest_that_counts_eV": 0.37, "height_A": -0.26, "from_the_axis_A": 1.81, "nearest_neighbours_A": {"Se": [2.46, 2.47, 2.48, 2.51, 2.52], "Pt": [2.59]}, "sheet_bonds_opened": ["Pt–Se from 2.51 to 3.64 Å", "Pt–Se from 2.51 to 5.04 Å", "Pt–Se from 2.51 to 3.44 Å", "Pt–Se from 2.51 to 3.45 Å", "Pt–Se from 2.51 to 3.47 Å", "Pt–Se from 2.51 to 3.98 Å", "Pt–Se from 2.51 to 4.84 Å"], "sheet_bonds_made": ["Pt–Pt from 3.68 to 2.57 Å", "Pt–Pt from 3.68 to 2.58 Å", "Se–Se from 3.69 to 2.43 Å"]}, "path": {"about": "From above to below, in r²SCAN+rVV10, without the finer mesh. Energies count from the landing from above, and the images' include the smearing's entropy.", "steps": [{"minimum_eV": 0.0, "nearest_neighbours_A": {"Se": [2.36, 2.36, 2.36], "Pt": [2.62]}}, {"hop": "climbed", "top_eV": 0.59, "images_height_A": [1.62, 1.82, 1.97, 2.26, 2.24], "images_eV": [0.0, 0.29, 0.46, 0.62, 0.36], "images_cell_moment_muB": [1.0, 1.0, 1.0, 1.0, 1.0]}, {"minimum_eV": 0.36, "height_A": 2.24, "nearest_neighbours_A": {"Se": [2.28, 2.5, 2.5], "Pt": [2.57]}}, {"hop": "a copy of another by symmetry", "top_eV": 0.49, "images_height_A": [2.24, 2.04, 1.75, 1.71, 0.73], "images_eV": [0.36, 0.49, 0.25, -0.06, -0.22], "images_cell_moment_muB": [1.0, 1.0, 1.0, 3.0, 3.0]}, {"minimum_eV": -0.22, "height_A": 0.73, "nearest_neighbours_A": {"Se": [2.38, 2.38, 2.4, 2.58], "Pt": [2.58]}}, {"hop": "climbed", "top_eV": -0.22, "images_height_A": [0.73, 0.7, 0.38, 0.38, 0.37], "images_eV": [-0.22, -0.22, -0.55, -0.55, -0.56], "images_cell_moment_muB": [3.0, 3.0, 1.0, 1.0, 1.0]}, {"minimum_eV": -0.56, "height_A": 0.37, "nearest_neighbours_A": {"Se": [2.36, 2.38, 2.43, 2.53], "Pt": [2.48]}}, {"hop": "climbed", "top_eV": -0.48, "images_height_A": [0.37, 0.39, 0.33, 0.29, 0.25, 0.19, 0.13, 0.06, -0.11], "images_eV": [-0.56, -0.55, -0.53, -0.48, -0.65, -0.72, -0.69, -0.51, -0.57], "images_cell_moment_muB": [1.0, 1.0, 1.0, 1.0, 1.0, 1.0, 1.0, 1.0, 1.0], "its_dips_relaxed": [{"minimum_eV": -0.72, "height_A": 0.19, "nearest_neighbours_A": {"Se": [2.42, 2.42, 2.49, 2.51, 2.62], "Pt": [2.59]}}]}, {"minimum_eV": -0.57, "height_A": -0.11, "nearest_neighbours_A": {"Se": [2.5, 2.5, 2.52, 2.52, 2.53, 2.6], "Pt": [2.88]}}, {"hop": "climbed", "top_eV": 0.78, "images_height_A": [-0.11, -0.02, -0.19, -0.32, -0.5, -0.59, -0.65, -0.35, -0.38], "images_eV": [-0.57, -0.12, 0.13, 0.18, 0.78, 0.2, 0.12, -0.5, -0.55], "images_cell_moment_muB": [1.0, 1.0, 1.0, 1.0, 1.0, 1.0, 1.0, 1.0, 1.0]}, {"minimum_eV": -0.55, "height_A": -0.38, "nearest_neighbours_A": {"Se": [2.36, 2.38, 2.43, 2.53], "Pt": [2.48]}}, {"hop": "climbed", "top_eV": -0.22, "images_height_A": [-0.38, -0.46, -0.51, -0.7, -0.73], "images_eV": [-0.55, -0.64, -0.53, -0.22, -0.22], "images_cell_moment_muB": [1.0, 1.0, 1.0, 3.0, 3.0], "its_dips_relaxed": [{"minimum_eV": -0.64, "height_A": -0.46, "nearest_neighbours_A": {"Se": [2.35, 2.39, 2.44, 2.56], "Pt": [2.55]}}]}, {"minimum_eV": -0.22, "height_A": -0.73, "nearest_neighbours_A": {"Se": [2.38, 2.38, 2.4, 2.58], "Pt": [2.58]}}, {"hop": "climbed", "top_eV": 0.49, "images_height_A": [-0.73, -1.71, -1.75, -2.04, -2.24], "images_eV": [-0.22, -0.06, 0.25, 0.49, 0.36], "images_cell_moment_muB": [3.0, 3.0, 1.0, 1.0, 1.0]}, {"minimum_eV": 0.36, "height_A": -2.24, "nearest_neighbours_A": {"Se": [2.28, 2.5, 2.5], "Pt": [2.57]}}, {"hop": "climbed", "top_eV": 0.49, "images_height_A": [-2.24, -2.04, -1.86, -1.98, -1.62], "images_eV": [0.36, 0.49, 0.38, -0.09, 0.0], "images_cell_moment_muB": [1.0, 1.0, 1.0, 1.0, 1.0], "its_dips_relaxed": [{"minimum_eV": -0.35, "height_A": -0.71, "nearest_neighbours_A": {"Se": [2.29, 2.4, 2.4], "Pt": [2.53]}}]}, {"minimum_eV": 0.0, "nearest_neighbours_A": {"Se": [2.36, 2.36, 2.36], "Pt": [2.62]}}], "higher_paths_tops_eV": [1.02, 1.34, 1.56]}, "structures": {"about": "Cartesian positions in Å, from r²SCAN+rVV10, of the guest and of 24 of the sheet's atoms about its way.", "cell": [[14.737, 0.0, 0.0], [-7.368, 12.763, 0.0], [0.0, 0.0, 17.0]], "empty": ["Pt -0.92 1.60 0.00", "Se 0.92 0.53 1.33", "Se -0.92 -0.53 -1.33", "Pt -2.76 4.79 0.00", "Se -0.92 3.72 1.33", "Se -2.76 2.66 -1.33", "Pt 0.92 -1.60 0.00", "Se 2.76 -2.66 1.33", "Se 0.92 -3.72 -1.33", "Pt 2.76 1.60 0.00", "Se 2.76 -0.53 -1.32", "Se 0.92 2.66 -1.33", "Se -6.45 0.53 1.33", "Pt -4.61 -4.79 0.00", "Pt -6.45 -1.60 0.00", "Se -4.61 -2.66 1.32", "Pt -4.61 1.60 0.00", "Se -2.76 0.53 1.33", "Se -4.61 -0.53 -1.33", "Se -4.61 3.72 1.33", "Pt -0.92 -4.79 0.00", "Pt -2.76 -1.60 0.00", "Se -0.92 -2.66 1.33", "Se -2.76 -3.72 -1.33"], "landing_from_above": ["Ir -0.68 1.74 1.20", "Pt -1.19 1.45 -1.34", "Se 1.08 0.21 1.56", "Se -0.73 -0.87 -1.53", "Pt -2.83 4.93 0.00", "Se -1.13 4.03 1.56", "Se -2.97 3.01 -1.55", "Pt 1.01 -1.72 0.01", "Se 2.83 -2.69 1.39", "Se 0.92 -3.81 -1.36", "Pt 2.69 1.53 0.08", "Se 2.80 -0.57 -1.27", "Se 0.88 2.63 -1.33", "Se -6.36 0.59 1.33", "Pt -4.60 -4.78 0.04", "Pt -6.37 -1.55 0.02", "Se -4.51 -2.61 1.33", "Pt -4.51 1.66 -0.01", "Se -2.70 0.57 1.46", "Se -4.51 -0.48 -1.32", "Se -4.62 3.77 1.32", "Pt -0.94 -4.82 0.01", "Pt -2.66 -1.55 -0.01", "Se -0.88 -2.70 1.33", "Se -2.77 -3.75 -1.32"], "deepest_minimum": ["Ir -2.75 -1.44 0.35", "Pt -0.89 1.66 0.13", "Se 0.94 0.54 1.42", "Se -0.97 -0.49 -1.18", "Pt -2.73 4.81 0.09", "Se -0.89 3.80 1.46", "Se -2.71 2.70 -1.24", "Pt 0.92 -1.59 0.08", "Se 2.77 -2.65 1.41", "Se 0.96 -3.70 -1.30", "Pt 2.78 1.60 0.08", "Se 2.77 -0.52 -1.24", "Se 0.94 2.69 -1.23", "Se -6.42 0.53 1.36", "Pt -4.56 -4.80 -0.05", "Pt -6.45 -1.56 -0.01", "Se -4.61 -2.65 1.35", "Pt -4.56 1.60 0.05", "Se -2.72 0.65 1.49", "Se -4.98 -0.27 -1.64", "Se -4.55 3.71 1.43", "Pt -0.91 -4.80 -0.05", "Pt -3.40 -2.07 -1.96", "Se -0.97 -2.66 1.30", "Se -2.71 -4.31 -1.74"], "top_of_the_path": ["Ir -1.89 -1.04 -0.71", "Pt -0.78 1.67 -0.30", "Se 0.98 0.59 1.09", "Se -0.30 -0.10 -2.10", "Pt -2.79 4.77 -0.02", "Se -0.95 3.63 1.25", "Se -2.75 2.71 -1.46", "Pt 0.93 -1.48 -0.30", "Se 2.64 -2.59 1.23", "Se 0.97 -3.69 -1.49", "Pt 2.88 1.66 -0.09", "Se 2.99 -0.45 -1.46", "Se 1.12 2.83 -1.48", "Se -6.34 0.55 1.39", "Pt -4.84 -4.92 0.52", "Pt -6.51 -1.71 0.31", "Se -5.13 -2.98 2.10", "Pt -4.51 1.56 -0.02", "Se -2.53 0.58 1.15", "Se -4.29 -0.59 -1.28", "Se -4.61 3.70 1.29", "Pt -0.93 -4.69 -0.16", "Pt -3.80 -2.56 0.18", "Se -1.05 -2.53 1.07", "Se -2.42 -3.32 -1.69"]}, "notes_on_the_results": {"doubts": ["The finer k-mesh moved r²SCAN+rVV10's barrier from 0.77 to 1.05 eV, so it probably depends on the cell's size too."]}, "run_times": ["relaxation with r²SCAN+rVV10 in our DFT code (3 atoms): 9 s on 8 vCPUs (AMD EPYC).", "starting structures, relaxed by the learned potential PET-MAD-S 1.6 (48 atoms): 30 s on 4 vCPUs (AMD EPYC).", "r²SCAN+rVV10 relaxations in our DFT code, with searches for lower electronic states, 40 runs (48 to 49 atoms): 60 to 776 s each on 16 vCPUs (AMD EPYC, AMD EPYC 9755, Intel Xeon).", "a search for resting places and paths, by the learned potential PET-MAD-S 1.6 (49 atoms): 1,318 s on 8 vCPUs (AMD EPYC).", "r²SCAN+rVV10 climbing elastic band in our DFT code, with a search for lower electronic states at its top, 22 runs (49 atoms): 706 to 2,581 s each on 16 vCPUs (AMD EPYC).", "single points in our DFT code, with searches for lower electronic states, by r²SCAN+rVV10, rev-vdW-DF2, RPBE, 7 runs (1 to 49 atoms): 139 to 1,115 s each on 16 vCPUs (AMD EPYC, Intel Xeon 6975P-C).", "HSE06+rVV10 single point in our DFT code, started from r²SCAN+rVV10's, with searches for lower electronic states, 3 runs (1 to 49 atoms): 32 to 42 s each on one H200.", "HSE06+rVV10 single point in our DFT code, started from r²SCAN+rVV10's, with searches for lower electronic states, 2 runs (48 to 49 atoms): 31 to 42 s each on one H100.", "single points in our DFT code, with searches for lower electronic states, by r²SCAN+rVV10 (48 atoms): 287 s on 16 vCPUs (AMD EPYC).", "r²SCAN+rVV10 relaxation of the solid metal in our DFT code (1 atoms): 9 s on 8 vCPUs (AMD EPYC)."]}